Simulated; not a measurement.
{"formula": "AgTa2F11", "space_group": "Ibam", "property": "refractive index and optical absorption", "method": {"name": "r²SCAN by independent particles, moved to HSE06's gap, without excitons, local fields, phonons or spin–orbit coupling", "program": "dft", "known_error": "In our tests on 54 crystals with direct gaps over 1.2 eV, it missed the refractive index measured below the gap by 3% on average, while Abbe numbers were about a quarter too high, and absorption near the edge was often only half the measured."}, "notes": ["The onsets rest on HSE06's gap, which is too narrow in such halides, and leave out excitons, which lower a real edge and so take back part of that error. In our tests on five, that gap lay from 1.5 eV under the measured edge of absorption to 0.3 above it.", "Coordinates of k are in the reciprocal axes of the conventional cell.", "The remaining notes are on the crystal's structure and ground state.", "r²SCAN puts Cu's and Ag's filled d levels too high, so such a compound's gap is typically 1 to 2 eV too narrow, and can close.", "With spin–orbit coupling a gap in r²SCAN is usually too narrow, so it needn't be nearer the real one than the gap without."], "caution": "Some of these results are doubtful; see the notes after them.", "structure": {"cell": {"a": 7.798, "b": 10.058, "c": 10.881}, "sites": [["Ag", "4a", 0, 0, 0.25], ["Ta", "8j", 0.1197, 0.3159, 0], ["F", "4d", 0.5, 0, 0], ["F", "8j", 0.1314, 0.7117, 0], ["F", "16k", 0.1033, 0.1836, 0.1234], ["F", "16k", 0.2438, 0.4077, 0.1228]], "relaxed_in": "r²SCAN", "starting_structure": "a calculated one from the Alexandria database"}, "values": {"refractive_index_at_long_wavelengths": 1.55, "electronic_permittivity": 2.41, "refractive_index_at_589_nm": 1.57, "refractive_index_at_589_nm_by_polarisation": {"along a": 1.53, "along b": 1.59, "along c": 1.58}, "birefringence_at_long_wavelengths": 0.053, "birefringence_at_589_nm": 0.059, "abbe_number": 49, "onset_of_direct_absorption_at_1_per_μm_eV": 4.77, "onset_above_band_gap_eV": 0.05, "onset_of_direct_absorption_at_10_per_μm_eV": 5.42, "direct_absorption_at_589_nm_per_μm": 0, "efficiency_of_an_ideal_solar_cell_0.5_μm_thick_by_direct_absorption_percent": 0.0}, "ground_state": {"method": "r²SCAN", "program": "dft", "energy_above_hull_meV_per_atom": 35, "magnetic_order": "none"}, "notes_on_the_results": {"notes": ["Every transition is moved up by 1.48 eV, which makes the least direct gap 4.75 eV, as in HSE06. The band gap in HSE06 is 4.72 eV, and without phonons nothing is absorbed between the two.", "The transition across r²SCAN's least direct gap, at the zone-boundary point k = (0, 0, 1), is forbidden or nearly so: its Kane energy 2|p|²/m is under 0.01 eV. No transition at that point up to 3.0 eV higher has a mean Kane energy of 1 eV.", "Some polarisation reaches 1 per μm at 4.76 eV, and at 4.92 eV all of them do, a spread of 0.17 eV. By axis, it is first reached at 4.92 eV along a, 4.79 eV along b and 4.76 eV along c.", "Up to 12 eV, the mean ε₂, smoothed by 0.1 eV, has peaks of 0.58 at 5.5 eV, 3.3 at 9.2 eV, 2.7 at 9.9 eV and 2.0 at 10.9 eV.", "Spin–orbit coupling, which is left out, narrows the least direct gap by 0.25 eV, and may move the onsets by as much."]}, "run_times": {"this_property": ["HSE06 single point with band energies (28 atoms, 16 k-points, bands at 3 k-points): 26 s on 16 vCPUs (AMD EPYC).", "r²SCAN single point with independent-particle optics (28 atoms, 45 k-points, 231 bands, k·p interpolation between the k-points): 1.8 min on 4 vCPUs (AMD EPYC).", "r²SCAN single point with independent-particle optics (28 atoms, 45 k-points, 1 k-point for the optics, 66 empty bands): 36 s on 4 vCPUs (AMD EPYC).", "Together these used 17 vCPU-minutes."]}}